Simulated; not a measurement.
{"formula": "Ba8Rh2Ir", "space_group": "C2/m", "property": "orbital make-up of the electronic states", "method": {"name": "r²SCAN+rVV10, with Löwdin's projections of the states", "program": "our DFT code", "known_error": "In our tests on 61 crystals, our DFT code and VASP agreed within 0.05 eV on a centre and 1 point on a share nine times in ten, but another choice of orbitals often changes a share by 10 to 60% of itself, and typically moves a centre by 0.1 eV, or by 0.3 for an early metal's d and 0.7 for a metal's p."}, "notes": ["Our DFT code projects the states on free atoms' orbitals, made orthogonal by Löwdin's method, and our own script averages over energy, so counts and shares are approximate.", "The values leave out spin–orbit coupling."], "caution": "Some of these results are doubtful; see the notes after them.", "values": {"filled_shells": null, "shares_at_the_fermi_level_percent": null}, "structure": {"cell": {"a": 13.333, "b": 9.664, "c": 7.584, "beta": 99.77}, "sites": [["Ba", "4i", 0.1642, 0, 0.3104], ["Ba", "4i", 0.4216, 0, 0.7454], ["Ba", "8j", 0.1306, 0.2028, 0.8275], ["Rh", "4i", 0.3161, 0, 1.0253], ["Ir", "2a", 0, 0, 0]], "relaxed_in": "r²SCAN+rVV10", "starting_structure": "a calculated one from the Alexandria database"}, "ground_state": {"method": "r²SCAN+rVV10", "program": "our DFT code", "energy_above_hull_meV_per_atom": 54, "magnetic_order": "ferromagnetic", "kind_of_order_is_decided_in_this_method": false}, "notes_on_the_results": {"notes": ["A run for this analysis departs from the ground state's: a moment differs by 0.25 μB. So one of the two isn't converged, or they are in different states. For that reason its figures, which follow, don't count as the crystal's values. Filled states per atom, of the shells that this analysis covers, with their centre, and in brackets their mean energies around the 10% and the 90% mark: Ba 5p, 6.0 electrons at −14.00 eV (−14.38 to −13.63); Rh 4d, 9.0 electrons at −1.77 eV (−2.10 to −1.46); Ir 5d, 8.8 electrons at −1.86 eV (−2.28 to −1.44). Energies are from the Fermi level, and states are counted down to −12 eV, or −17 for Ba 5p. A shell may have gaps between its marks, and a little weight in a distant band can pull either one far out.", "A run for this analysis departs from the ground state's: a moment differs by 0.25 μB. So one of the two isn't converged, or they are in different states. For that reason its figures, which follow, don't count as the crystal's values. States at the Fermi level, per eV and per atom of each element: Ba 5d 0.626, Rh 4d 0.177 and Ir 5d 0.186. So the states there are 67% Ba 5d, 5% Rh 4d, 3% Ir 5d and 25% in other orbitals. The d shell of Ba is wide enough to take in part of its neighbours' states, so its share can be too high. All the states, of both spins, per eV and atom: 0.675 at the Fermi level. Below it they average 0.842 over 0.3 eV and 0.722 over 1.5 eV, and above it 0.669 and 1.021. Within 1.5 eV of the Fermi level, and averaged over about 0.1 eV, that density is highest (2.72) at the lower end of that range. It is lowest (0.13) at −0.95 eV.", "The remaining notes are on the crystal's structure and ground state.", "The crystal's relaxation moved far from the starting structure.", "The magnetic order is undecided, since no order with opposed spins was tried. DFT often gives a metal weak moments that the real one lacks, so this one's may not be real."]}, "run_times": {"this_property": ["Our DFT code, r²SCAN+rVV10 single point with density of states, 8 runs (11 atoms, 9×9×9 k-mesh for the density of states, spin-polarised): from 2.9 min (5×5×5 k-mesh) to 6.2 min (7×7×7 k-mesh) on 16 vCPUs (AMD EPYC), summing to 36 min.", "Of these, the runs added for the analysis of the shells (methods run: r²SCAN+rVV10) used 4.8 vCPU-hours.", "Of these, the runs added for the analysis of the Fermi level (methods run: r²SCAN+rVV10) used 4.8 vCPU-hours.", "A calculation may also rest on runs that weren't added for it."]}}